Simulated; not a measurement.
{"formula": "Nb3Ge", "space_group": "I-4", "property": "orbital make-up of the electronic states", "method": {"name": "r²SCAN, with Löwdin's projections of the states", "program": "our DFT code", "known_error": "In our tests on 61 crystals, our DFT code and VASP agreed within 0.05 eV on a centre and 1 point on a share nine times in ten, but another choice of orbitals often changes a share by 10 to 60% of itself, and typically moves a centre by 0.1 eV, or by 0.3 for an early metal's d and 0.7 for a metal's p."}, "notes": ["Our DFT code projects the states on free atoms' orbitals, made orthogonal by Löwdin's method, and our own script averages over energy, so counts and shares are approximate.", "A shell's centre is the mean energy of the middle 80% of its filled states, over all its element's atoms, and its marks are the means around their 10% and 90% points. Its count includes its share of the bonds, so a formally empty shell has one too.", "Energies are from the Fermi level, and states are counted down to −17 eV. A shell may have gaps between its marks, so its centre is a mean and needn't be a level. Weight in a distant band can pull a mark far out, and the centre too.", "Densities of states are of both spins, and are converged to about 5%, except beside narrow peaks and in dips. Those at the Fermi level are averaged over about 0.1 eV, so beside a steep edge they take in its tail.", "The rest of the states lies in shells that aren't named, such as most elements' outer s, or in no orbital, as between the atoms. Most metals' empty p shells aren't projected on, so their neighbours' counts and shares take in part of that weight."], "structure": {"cell": {"a": 10.37, "c": 5.208}, "sites": [["Nb", "8g", 0.0109, 0.1456, 0.2308], ["Nb", "8g", 0.0813, 0.5955, 0.0171], ["Nb", "8g", 0.1957, 0.7156, 0.4898], ["Ge", "8g", 0.023, 0.2091, 0.7303]], "relaxed_in": "r²SCAN", "starting_structure": "a calculated one from the Alexandria database"}, "values": {"filled_shells": {"Nb 4d": {"electrons_per_atom": 4.2, "centre_eV": -2.01, "lower_mark_eV": -4.6, "upper_mark_eV": -0.5}, "Ge 4s": {"electrons_per_atom": 1.2, "centre_eV": -9.5, "lower_mark_eV": -10.1, "upper_mark_eV": -6.3}, "Ge 4p": {"electrons_per_atom": 2.9, "centre_eV": -3.45, "lower_mark_eV": -5.0, "upper_mark_eV": -1.4}}, "states_at_the_fermi_level_per_eV_per_atom": 0.64, "mean_states_per_eV_per_atom_in_ranges_from_the_fermi_level": {"−1.5 to 0 eV": 0.91, "−0.3 to 0 eV": 0.77, "0 to 0.3 eV": 0.67, "0 to 1.5 eV": 0.68}, "shares_at_the_fermi_level_percent": {"Nb 4d": 86, "Ge 4p": 4, "Ge 4s": 1, "the rest": 10}, "states_at_the_fermi_level_per_eV_per_atom_of_its_element": {"Nb 4d": 0.74, "Ge 4s": 0.018, "Ge 4p": 0.1}}, "ground_state": {"method": "r²SCAN", "program": "our DFT code", "energy_above_hull_meV_per_atom": 36, "magnetic_order": "none"}, "notes_on_the_results": {"notes": ["Within 1.5 eV of the Fermi level the density of states, per eV and atom and averaged over about 0.1 eV, is highest (1.25) at the lower end of that range. Within 1.5 eV of the Fermi level it is lowest (0.54) at +0.55 eV.", "The remaining notes are on the crystal's structure and ground state.", "Another structure of this formula, one from the Materials Project in space group P4_2/n, lies 28 meV per atom below the crystal."]}, "run_times": {"this_property": ["Our DFT code, r²SCAN single point with density of states (16 atoms, 8×8×8 k-mesh, 14×14×14 k-mesh for the density of states): 3.2 min on 16 vCPUs (AMD EPYC)."]}}